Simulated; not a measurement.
{"material": "amorphous Ta₀.₉Lu₀.₁O₂.₄ on GaN", "family": "amorphous insulators on GaN and silicon carbide", "design": {"channel": "GaN", "host": "Ta", "guest": "Lu", "share": 0.1, "nitrogen": 0}, "what": "band alignment of amorphous Ta₀.₉Lu₀.₁O₂.₄ on GaN(0001)", "method": "The line-up is the mean of 10 stacks in r²SCAN, and the insulator's edges are the median of 6 vibrating cells in dielectric-dependent PBE0. All were quenched with the learned potential PET-MAD. The channel's edges are HSE06's, with spin–orbit coupling. The code is our DFT code, but for the channel's lattice and spin–orbit shift and the permittivity, which are VASP's. The interfaces are abrupt, with no interlayer. A stack has a gap if r²SCAN gives it over 0.3 eV at its one k-point. The others are averaged in, and the barriers are unsound if they are the majority. The optical permittivity is from r²SCAN in VASP.", "check_against_measurements": {"summary": "Barriers for holes were compared with 18 photoemission values from three groups, mostly of simple oxides on GaN. A change of insulator within one group's values was 0.63 eV off, against 1.03 eV for predicting no change, but among the metal oxides alone it was hardly better than predicting no change. Barriers for electrons failed the same check (1.6 eV off, no better than no change), and oxynitrides, the interface's own dipole and the other properties are unchecked.", "properties": {"barrier for holes": {"bar": "missed, with an error in a change of 0.63 eV, where 0.5 was allowed and predicting no change gives 1.03", "least_change_taken_as_resolved": "0.65 eV"}}, "failed": {"barrier for electrons": "an error in a change of 1.63 eV, against a bar of 0.50 and 1.60 for predicting no change"}}, "known_limit": "Against 12 measured cases on GaN and SiC, ten of this method's conduction edges were within about 0.8 eV, as often high as low. MgO's was about 3 eV too low, and that of an oxide of Al and Ti 1.5 eV too high. So a change in the barrier for electrons between insulators was no better than predicting none.", "caveats": ["By our own rule, a cell is partly crystallised if its cations' strongest Bragg peak is over half a perfect crystal's. Glassy ones have 0.15 to 0.4 of it, and some lie between.", "The hybrid's gaps of these glasses can miss those of real films by about 2 eV either way. Silica's is 9.9 eV against a measured 8.9 (Afanas'ev and Stesmans, 2000), and MgO's barriers on GaN are 2.3 eV for holes and 0.1 for electrons, against a measured 1.2 and 2.8 (Supardan and colleagues, 2019)."], "against_photoemission": "This very pair wasn't compared. In the check's Ta₂O₅ on GaN, the insulator's conduction edge over the channel's valence edge is 0.78 eV above one group's measured value, and the barrier for holes is 0.44 eV above one group's measured value. This design may miss by another amount.", "percent_of_stacks_with_a_gap": 100.0, "channel_gap_ev": 3.154, "values": {"electron_barrier_ev": 1.127, "hole_barrier_ev": 1.368, "insulator_gap_ev": 5.649, "density_g_cm3": 7.033, "optical_permittivity": 3.864}, "standard_errors_of_sampling": {"electron_barrier_ev": 0.109, "hole_barrier_ev": 0.114, "insulator_gap_ev": 0.079, "density_g_cm3": 0.061, "optical_permittivity": 0.042}, "partly_crystallised_but_counted_with_the_rest": {"stacks": "0 of 10", "cells_of_the_glass": "0 of 6"}, "definitions": "The barrier for holes is the channel's valence edge less the insulator's, and that for electrons is the insulator's conduction edge less the channel's. By our own rule, the glass's valence edge passes over one filled level for every 20 anions, which in oxides usually puts it 0.2 to 0.7 eV under the highest, and with nitrogen can put it further. Its conduction edge passes over up to as many empty levels that are spread over fewer than ten atoms.", "run_times": ["r²SCAN and HSE06 on the channel's crystal in our DFT code (4 atoms): 11 s on 16 vCPUs (Intel Xeon).", "melt, quench and vibrations of the glass with PET-MAD, 6 runs (102 atoms): 1,848 to 4,160 s each on 4 vCPUs (AMD EPYC).", "r²SCAN relaxation of the glass in our DFT code, 6 runs (102 atoms): 271 to 751 s each on 16 vCPUs (Intel Xeon).", "levels of the glass in our DFT code, once with HSE06 and twice with dielectric-dependent PBE0, 6 runs (102 atoms): 366 to 1,119 s each on 16 vCPUs (Intel Xeon).", "melt and quench of the insulator on the channel with PET-MAD, 10 runs (279 atoms): 1,160 to 2,276 s each on 16 vCPUs (AMD EPYC).", "r²SCAN relaxation of the stack in our DFT code, 10 runs (369 atoms): 397 to 1,451 s each on 16 vCPUs (Intel Xeon)."]}